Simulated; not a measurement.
{"formula": "MoCrIr2", "space_group": "Pmm2", "property": "magnetic ground state among collinear orders", "method": {"name": "r²SCAN", "program": "dft", "known_error": "On metals of V to Ni other than oxides and halides in our tests, it told rightly whether a magnet has a net moment or is an antiferromagnet in 82 of 96, made strong magnets' net moments 14% too large on average, and gave moments to 13 of 22 that have no magnetic order. Its competing phases and elements may have used any of our builds. Put on one zero, their energies agreed within 0.13 meV per atom in nine of ten, but about one magnetic run in fifty ended in another state."}, "notes": ["The moments are spins alone, and a site's is that within a sphere whose radius is about 0.4 of its atom's shortest bond.", "The values with spin–orbit coupling rest on a further run, with no atom moved and the spins started along c. All the others leave it out.", "r²SCAN puts the magnetic metals Cr, Fe and Co too low in energy beside many of their compounds, so one that has been made can seem unstable, most of all where that element is among its competing phases.", "Plain r²SCAN's moments in the antiferromagnetic metals that we tested were about right where the measured ones are large, but 1 to 2 μB too high where those are about 2 μB or less. Plain r²SCAN also gives moments, small or large, to many metals that have no magnetic order."], "caution": "Some of these results are doubtful; see the notes after them.", "values": {"magnetic_order": "antiferromagnetic", "kind_of_order_is_decided_in_this_method": true, "net_moment_μB_per_formula_unit": 0.0, "site_moments_μB": {"Cr": [2.54, -2.54]}, "with_spin_orbit": {"sizes_of_spin_moments_μB": {"Cr": 2.52}}, "without_it_on_the_same_k_points": {"sizes_of_spin_moments_μB": {"Cr": 2.53}}, "list_of_orders": [{"order": "the ground state's order (spins opposed in all of the Cr–Cr pairs at 2.75 Å, all at 4.36 Å and all at 4.76 Å)", "energy_meV_per_magnetic_atom": -284}, {"order": "spins opposed in all of the Cr–Cr pairs at 2.75 Å, all at 4.36 Å and half at 4.76 Å", "energy_meV_per_magnetic_atom": -261}, {"order": "spins opposed in all of the Cr–Cr pairs at 2.75 Å, all at 4.36 Å and none at 4.76 Å", "energy_meV_per_magnetic_atom": -213}, {"order": "spins opposed in half of the Cr–Cr pairs at 2.75 Å, all at 4.36 Å and none at 4.76 Å", "energy_meV_per_magnetic_atom": -162}, {"order": "parallel spins", "energy_meV_per_magnetic_atom": 0}]}, "structure": {"cell": {"a": 2.743, "b": 4.382, "c": 4.727}, "sites": [["Mo", "1a", 0, 0, 0], ["Cr", "1b", 0, 0.5, 0.3492], ["Ir", "1c", 0.5, 0, 0.4838], ["Ir", "1d", 0.5, 0.5, 0.8415]], "relaxed_in": "r²SCAN", "starting_structure": "a calculated one from the Open Quantum Materials Database"}, "ground_state": {"method": "r²SCAN", "program": "dft", "energy_above_hull_meV_per_atom": 5}, "notes_on_the_results": {"notes": ["By their coarse meshes of k-points, the list's energies can be several meV off.", "Spins are opposed in all of the Cr–Cr pairs at 2.74 Å. The spins form alternating (111) layers, 2.1 Å apart.", "This is the lowest state found from 11 collinear starts. The list's distances and energies, per Cr, are from rougher runs with fewer k-points, on the structure relaxed from parallel spins. With the two compared states relaxed and with the full k-points, this state lies 316 meV per Cr below parallel spins. The list leaves out further states, from −152 up."]}}